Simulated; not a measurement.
{"formula": "RbZn2(HPO4)(PO4)", "space_group": "P-1", "property": "surface energy and band edges", "of": {"face": "(0 0 1)", "termination": "H, with O at 0.44 Å and PO at 1.96 Å beneath it as cut"}, "method": {"name": "r²SCAN on a slab, with HSE06 for the band edges that are marked so", "program": "dft", "known_error": "In our tests on ten faces, ionisation energies were on average 0.4 eV off in HSE06 and 0.8 in r²SCAN, and up to 1.1 and 1.7 too low (MgO), and seven faces' affinities 0.3 and 0.4 eV off on average, and up to 0.9 and 1.2; the surface energy is untested."}, "notes": ["The cut isn't flat, but goes round some atoms.", "The cut breaks 13.5 Rb–O (2.92 to 3.25 Å) bonds per nm², besides 4.5 H···O (1.60 Å) hydrogen bonds, for the two new faces together.", "The slab is bare and stoichiometric. A learned potential (PET-OMat) chose its cut and starting positions, from which r²SCAN relaxed it, with its middle held. A reconstruction may have been missed.", "The remaining notes are on the crystal's structure and ground state.", "The gap in r²SCAN is typically 20 to 30% too narrow, by our tests."], "caution": "Some of these results are doubtful; see the notes after them.", "structure": {"cell": {"a": 5.237, "b": 8.87, "c": 9.76, "alpha": 75.36, "beta": 77.3, "gamma": 73.74}, "sites": [["Rb", "2i", 0.2079, 0.2064, 0.3213], ["Zn", "2i", 0.1144, 0.1166, 0.7734], ["Zn", "2i", 0.3094, 0.3887, 0.8883], ["H", "2i", 0.44, 0.5797, 0.5963], ["P", "2i", 0.17, 0.7443, 0.9506], ["P", "2i", 0.3876, 0.7471, 0.3862], ["O", "2i", 0.0282, 0.2686, 0.9021], ["O", "2i", 0.0706, 0.9046, 0.8528], ["O", "2i", 0.0849, 0.7971, 0.3863], ["O", "2i", 0.1475, 0.6116, 0.8823], ["O", "2i", 0.4285, 0.6951, 0.5493], ["O", "2i", 0.4557, 0.7265, 0.9757], ["O", "2i", 0.4732, 0.3983, 0.6844], ["O", "2i", 0.4834, 0.1119, 0.6801]], "relaxed_in": "r²SCAN", "starting_structure": "a measured one from the Crystallography Open Database", "slab": {"atoms": 84, "thickness_A": 28.0, "surface_cell": {"a": 5.24, "b": 8.87, "gamma": 73.7}}}, "values": {"surface_energy_J_per_m2": 0.31, "ionisation_energy_eV": 6.2, "electron_affinity_eV": 1.55, "ionisation_energy_hse06_eV": 7.15, "electron_affinity_hse06_eV": 1.19, "gap_at_face_eV": 4.66, "tensile_surface_stress_averaged_over_directions_N_per_m": 0.2, "outer_atoms_move_out_from_slab_middle_A": {"H": 0.12}}, "ground_state": {"method": "r²SCAN", "program": "dft", "energy_above_hull_meV_per_atom": 0, "magnetic_order": "none"}, "notes_on_the_results": {"notes": ["Relaxing moves H atoms by up to 1.1 Å, so the values are of a face that has rearranged, and may no longer end as it was cut."]}, "run_times": {"this_property": ["The learned potential PET-OMat, first guess at the structure, which DFT may not use (28 atoms): 12 s on 4 vCPUs (AMD EPYC).", "The learned potential PET-OMat, screening and relaxations of candidate slabs, 3 runs (at most 128 atoms): from 3.2 min (1 face) to 20 min (15 faces) on 16 vCPUs (AMD EPYC), summing to 31 min.", "r²SCAN relaxation in a fixed cell, 7 runs (8 k-points, cell with vacuum): from 27 s (56 atoms, 9 steps) to 1.8 min (84 atoms, 6 steps) on 16 vCPUs, summing to 6.6 min.", "r²SCAN single point, 13 runs: from 10 s (28 atoms, 32 k-points) to 1.7 min (84 atoms, 12 k-points, cell with vacuum) on 16 vCPUs (Intel Xeon), summing to 7.2 min.", "r²SCAN single point with band energies, 3 runs (84 atoms, 12 k-points, cell with vacuum): from 79 s (bands at 22 k-points) to 2.5 min (bands at 29 k-points) on 16 vCPUs (Intel Xeon), summing to 6.0 min.", "r²SCAN single point with band energies, 2 runs (28 atoms, bands at 1 k-point): 18 s (18 k-points) and 20 s (20 k-points) on 4 vCPUs (Intel Xeon).", "HSE06 single point with band energies (28 atoms, 18 k-points, bands at 1 k-point): 25 s on 16 vCPUs (Intel Xeon).", "HSE06 single point, 3 runs (56 atoms, 6 k-points, cell with vacuum): 2.2 to 2.6 min each on 16 vCPUs (Intel Xeon), summing to 7.3 min.", "Together these used 16 vCPU-hours.", "These runs were for 4 cuts of its faces together."]}}